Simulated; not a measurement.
{"formula": "La6Ge2SbSe3", "space_group": "C2/m", "property": "optical response and colour of a metal", "method": {"name": "r²SCAN+rVV10", "program": "dft", "known_error": "In our tests on 21 metals, its reflectance near 633 nm missed the measured one by 4 percentage points in the median, but by 19 to 28 in copper, TiN and AuAl₂, and in an earlier test by 38 in VN."}, "notes": ["The spectrum is that of independent particles, without local fields or spin–orbit coupling. The free electrons' damping isn't calculated, but taken as 0.1 eV. The transitions between bands are smeared by 0.1 eV, and their lifetimes, which would smooth peaks and dips, are left out.", "A reflectance is a flat surface's at normal incidence, and the colour is that of its mirror reflection in daylight. They and ε are means over polarisations. The film is free-standing and has that mean ε, and the sunlight is AM1.5G. The sphere is far smaller than the wavelength, and a value for a range is a mean over photon energy.", "r²SCAN+rVV10 misplaces the f levels of La, so the transitions from or to them are unreliable.", "The lowest plasmon is taken as the first energy at which ε₁ rises through zero with an ε₂ under 2, or under 5 if that zero is sharp. The strongest peak of energy loss can lie far higher. Over 8 eV ε₁ often grazes zero, so the plasmon can be many eV wide, and another zero could have counted. Its energy hasn't been tested against measurement."], "values": {"unscreened_plasma_energy_of_free_electrons_eV": 2.7, "least_unscreened_plasma_energy_over_polarisations_eV": 2.59, "polarisation_of_plasmon_and_onset": "none, as they are those of the mean ε", "lowest_plasmon_eV": 11.73, "interband_onset_eV": null, "reflectance_percent": {"450 nm": 34, "550 nm": 31, "633 nm": 31, "650 nm": 31}, "permittivity_at_633_nm": {"ε1": 6.3, "ε2": 7.2}, "interband_ε2": {"0.5 eV": 0.76, "0.75 eV": 2.9, "1 eV": 6.8, "1.25 eV": 8.8, "1.5 eV": 9.2, "2 eV": 7.0, "3 eV": 8.2, "5 eV": 8.1}, "colour_CIELAB": {"L*": 62, "a*": 1, "b*": -3, "C*": 3}, "sunlight_absorbed_by_an_opaque_piece_percent": 66, "daylight_through_a_10_nm_film_percent": 48, "width_of_hyperbolic_range_eV": 0.0, "absorption_of_a_small_sphere_in_water_um2_per_um3": {"400 to 700 nm": 13, "700 to 1350 nm": 6.6}, "mean_interband_ε2_from_800_to_2500_nm": 6.0}, "structure": {"cell": {"a": 19.178, "b": 4.417, "c": 8.815, "beta": 102.71}, "sites": [["La", "4i", 0.1696, 0, 0.578], ["La", "4i", 0.1699, 0, 0.0948], ["La", "4i", 0.4959, 0, 0.7415], ["Ge", "4i", 0.3334, 0, 0.6666], ["Sb", "2a", 0, 0, 0], ["Se", "2c", 0, 0, 0.5], ["Se", "4i", 0.3352, 0, 0.1665]], "relaxed_in": "r²SCAN+rVV10", "starting_structure": "a calculated one from the Alexandria database"}, "ground_state": {"method": "r²SCAN+rVV10", "program": "dft", "energy_above_hull_meV_per_atom": 17, "magnetic_order": "none"}, "notes_on_the_results": {"notes": ["The free electrons' plasma energy is 2.70 eV (2.8 along b, 2.7 at 29° from c and 2.6 at 16° from a). The mean ε₁ first rises through zero at 0.68 eV, but with an ε₂ of 4.2 that is too damped to count as a plasmon. With such a loss a zero counts only if its width is under a fifth of its energy, and this one's width is 0.15 eV, which depends on the assumed damping. The lowest zero that is sharp, or has little loss, is the plasmon at 11.73 eV.", "Up to 8 eV, the mean ε₂ of the transitions between bands has local peaks of 9.2 at 1.4 eV, 8.7 at 2.7 eV and 7.7 at 6.8 eV. It is already over 1 at 0.3 eV, the lowest energy that is looked at, so no onset is given. A clear window, in which it stays under 1 just above the plasmon, is looked for only where the plasmon lies under 5 eV.", "At 633 nm, depending on the polarisation, the reflectance runs from 29 to 32%, a contrast of 3 points.", "Between 0.5 and 5 eV, a small sphere of it in water absorbs with its most prominent peak at 0.64 eV, where its cross-section for each volume is 15 μm² per μm³ and ε is −3.8 + 3.1i for the polarisation that absorbs most. By 5 eV that cross-section has risen further, to 43. The sphere's plasmon needs ε₁ near −3.5 and a small ε₂.", "From 6.31 eV to 6.85 eV, ε₁ is negative for one polarisation and positive for another, and that is the widest of several such stretches. But to count as hyperbolic it has to be larger in size than ε₂ in both, and no such range is 0.05 eV wide. Within that stretch it comes nearest at 6.67 eV, where ε is −1.0 + 7.4i along b and 1.1 + 7.9i at 31° from a."]}, "run_times": {"this_property": ["r²SCAN+rVV10 single point with independent-particle optics (12 atoms, 200 k-points, 100-point k-mesh for the optics, 250 bands, k·p interpolation between the k-points): 2.1 min on 16 vCPUs (AMD EPYC)."]}}